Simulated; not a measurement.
{"formula": "CaGa4O7", "space_group": "C2/c", "property": "thermal expansion", "method": {"name": "the quasi-harmonic approximation to first order (Grüneisen's relation), by finite displacements in r²SCAN", "program": "The DFT code for the forces and stresses, with our own scripts for the phonons and their sums", "known_error": "In our test of r²SCAN on 31 insulators without moments, mostly simple and all bonded in three dimensions, which left out unsettled results, the mean coefficient near 300 K was typically 9% from the measured one, and nine in ten were within 20%."}, "notes": ["Wavevectors q are in the reciprocal axes of the conventional cell.", "The remaining notes are on the crystal's structure and ground state.", "The gap in r²SCAN is typically 20 to 30% too narrow, by our tests."], "values": {"mean_linear_expansion_at_300_K_1e-6_per_K": null}, "structure": {"cell": {"a": 13.113, "b": 9.119, "c": 5.617, "beta": 104.78}, "sites": [["Ca", "4e", 0, 0.2066, 0.25], ["Ga", "8f", 0.121, 0.4365, 0.7447], ["Ga", "8f", 0.16, 0.0852, 0.8134], ["O", "4e", 0, 0.464, 0.25], ["O", "8f", 0.1136, 0.25, 0.6355], ["O", "8f", 0.1141, 0.0659, 0.0935], ["O", "8f", 0.1929, 0.4384, 0.0801]], "relaxed_in": "r²SCAN", "starting_structure": "a measured one from the Crystallography Open Database"}, "ground_state": {"method": "r²SCAN", "program": "dft", "energy_above_hull_meV_per_atom": 0, "magnetic_order": "none"}, "notes_on_the_results": {"notes": ["The expansion isn't settled, since its modes vary too much over the zone: a set of wavevectors and a finer one give mean linear coefficients of 1.4 and 1.7 × 10⁻⁶/K, and differ by up to 1.4 in one direction. Also, its modes vary so much over the zone that these wavevectors don't stand for them, to judge by the learned potentials PET-OMAD and PET-MAD, on structures that the potentials relaxed and DFT didn't. The numbers that follow may be far off, and aren't counted as results. The phonons are frozen waves at 2 special wavevectors, in supercells of up to 48 atoms, with the crystal pulled and pushed by up to 0.8%. As a check, a set that samples the zone more coarsely (one special wavevector, in a supercell of 48 atoms) gives a mean coefficient of 1.4 × 10⁻⁶/K and a mean Grüneisen parameter of 0.21, both at 300 K. In one direction the two sets' coefficients differ by up to 1.4 × 10⁻⁶/K. Both sets were chosen from the lattice alone, since none of the learned potentials could guide the choice.", "At 300 K the mean linear coefficient is 1.7 × 10⁻⁶/K: 7.2 along a, 0.4 along b and 0.6 along c. The mean coefficient is 0.5 at 200 K, 2.5 at 400 K, 2.9 at 500 K, 3.4 at 700 K, 3.7 at 1000 K and 3.8 at 1300 K, and averages 3.1 from 300 to 1000 K. The modes and the stiffness are kept as at 0 K, so above 300 K a real crystal's coefficient usually rises further than these do. At 100 K these wavevectors give −1.0, which may be far off, since they stand poorly for the lowest modes.", "At 300 K the coefficient is the mean Grüneisen parameter, 0.26, times the heat capacity, 2.28 J/(K cm³), over three times the bulk modulus, 111.4 GPa by Reuss's bound, all at the volume that zero-point motion gives at 0 K. The first two multiply to the thermal pressure coefficient, by which the pressure rises at fixed volume: 0.58 MPa/K. The full quasi-harmonic approximation, which lets the crystal soften as it swells and here, as a simplification, takes each frequency as a straight line in the strain, gives 1.7 × 10⁻⁶/K, and in insulators tends to overshoot.", "The lowest third of the modes, at 140 cm⁻¹ on average and with 51% of their kinetic energy on Ga, have a Grüneisen parameter of −0.65, and add −1.9 × 10⁻⁶/K to the mean coefficient. For the middle third (320 cm⁻¹, 50% on O) those are 0.84 and 2.1, and for the highest (659 cm⁻¹, 89% on O) 1.10 and 1.6. In the coarser set of wavevectors the parameters differ from these by up to 0.07, and the frequencies by up to 3%.", "Modes with a negative Grüneisen parameter, which stiffen as the crystal swells, take 2.1 × 10⁻⁶/K from the mean coefficient, which is 54% of what the rest adds. In the coarser set that share is 62%. They lie at 117 cm⁻¹ on average, with 54% of their kinetic energy on Ga.", "In so low a symmetry the expansion's principal directions needn't be the cell's axes. The three principal coefficients are −4.2, 0.4 and 9.1 × 10⁻⁶/K at 300 K. The lowest lies at 68° to a, 90° to b and 37° to c, and the highest at 22° to a, 90° to b and 53° to c. At that rate β changes by +0.63° for each 1000 K.", "Zero-point motion changes the static crystal's volume by +0.61%, and warming to 300 K by a further +0.01%, which makes 13.61 Å³ per atom. That takes the bulk modulus from the static crystal's 113.4 GPa to 111.4. The heat capacity at 300 K is 18.7 J/(K·mol of atoms) at constant volume, and 18.7 at constant pressure.", "The calculated modes' frequencies follow, in cm⁻¹ at the volume of 0 K, with each one's Grüneisen parameter under an even pressure in brackets. At q = (1/2, 1/2, 0), which stands for 50.0% of the zone: 53 (−1.68), 61 (−0.86), 62 (−0.82), 76 (−1.18), 94 (−1.40), 101 (−2.61), 106 (−1.07), 109 (−0.36), 110 (−0.99), 115 (−2.73), 115 (−0.95), 124 (−0.80), 140 (−0.04), 147 (−0.12), 162 (−0.39), 163 (−1.20), 170 (0.50), 172 (0.45), 180 (−0.84), 188 (−0.07), 194 (−0.43), 197 (0.54), 201 (0.33), 212 (−0.17), 214 (0.47), 219 (−0.32), 228 (−0.29), 235 (0.82), 243 (0.27), 255 (0.31), 257 (0.59), 261 (0.20), 286 (0.74), 287 (1.34), 290 (0.88), 291 (0.89), 294 (0.90), 303 (1.04), 321 (1.08), 331 (1.47), 340 (0.98), 350 (0.68), 364 (1.12), 385 (0.71), 483 (1.67), 488 (1.56), 501 (1.59), 506 (1.54), 514 (1.60), 517 (1.36), 517 (1.59), 530 (1.25), 569 (1.21), 579 (1.27), 583 (1.00), 585 (1.03), 636 (0.75), 636 (1.05), 644 (1.23), 646 (1.11), 668 (0.91), 668 (0.94), 676 (0.87), 688 (1.10), 714 (1.06), 719 (1.04), 751 (0.79), 758 (0.94), 781 (0.90), 784 (0.88), 811 (0.86), 813 (0.84). At q = (1/2, 1/2, 1/2), which stands for 50.0% of the zone: 74 (−1.75), 87 (−1.24), 91 (−0.35), 92 (−1.44), 100 (−1.07), 108 (−0.54), 116 (−1.01), 118 (−0.69), 119 (−0.16), 134 (−0.52), 140 (−0.46), 143 (−0.47), 156 (−0.56), 156 (0.03), 167 (0.24), 167 (−0.60), 172 (−0.90), 176 (−0.16), 179 (−0.52), 180 (−0.15), 186 (−0.20), 194 (−0.49), 207 (−0.57), 211 (0.08), 211 (−0.33), 218 (0.51), 226 (0.29), 229 (0.91), 242 (0.78), 246 (1.02), 256 (0.37), 266 (0.66), 269 (0.87), 278 (0.73), 291 (0.55), 295 (0.75), 304 (1.23), 315 (0.85), 320 (0.96), 326 (0.84), 337 (1.18), 348 (0.96), 350 (1.11), 355 (1.09), 477 (1.68), 485 (1.57), 485 (1.65), 499 (1.52), 514 (1.35), 514 (1.42), 529 (1.42), 531 (1.41), 575 (1.32), 576 (1.28), 608 (0.98), 609 (0.96), 634 (0.84), 636 (0.76), 641 (1.07), 644 (1.03), 656 (1.12), 657 (1.13), 698 (1.05), 711 (1.04), 729 (0.89), 731 (0.88), 742 (1.02), 744 (1.02), 782 (0.86), 785 (0.85), 792 (0.85), 798 (0.83).", "In DFT the crystal has no imaginary mode at the wavevectors that were calculated for these numbers, at the volume that it has at rest. It is stable throughout the zone in the learned potentials PET-OMAD, PET-MAD and PET-OMat, on structures that the potentials relaxed and DFT didn't. Left out are defects, melting and other changes of phase, and any anharmonicity beyond the modes' shift with strain.", "A separate calculation of its harmonic spectrum, by frozen waves, found no imaginary mode at its own wavevectors."]}, "run_times": {"this_property": ["The learned potential PET-OMAD, relaxation, and quasi-harmonic phonons in supercells (24-atom unit cell): 3.0 min on 16 vCPUs (AMD EPYC).", "The learned potential PET-MAD, relaxation, and quasi-harmonic phonons in supercells (24-atom unit cell): 4.8 min on 16 vCPUs (AMD EPYC).", "The learned potential PET-OMat, relaxation, and quasi-harmonic phonons in supercells (24-atom unit cell): 3.6 min on 16 vCPUs (AMD EPYC).", "r²SCAN single point, 658 runs: from 5 s (24 atoms, 75 k-points) to 39 s (48 atoms, 36 k-points) on 16 vCPUs, summing to 4.3 h.", "Together these used 72 vCPU-hours."]}}